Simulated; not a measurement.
{"subject": "Diffusion of one Mn adatom on monolayer WSe₂ under 3% of biaxial tension", "series": ["Adatoms on monolayer WSe₂ under 3% of biaxial tension, in which the adatom changes", "Mn adatoms on monolayer WSe₂, under strain, in which the biaxial strain changes"], "substrate": "The cell has W₁₆Se₃₂ and one adatom, in 13.59 × 13.59 Å at 60°, and is 18.8 Å high. The sheet is free-standing, with no atom held, and its unstrained r²SCAN+rVV10 lattice constant is 3.299 Å. The clean slab was relaxed in each semilocal method, also from one random shake, which found nothing lower by over 0.02 eV.", "method": {"r²SCAN+rVV10": "Plane-wave PAW in the DFT code, with a cutoff of 510 eV (the middle of a smooth one), 2 × 2 k-points centred on Γ, Gaussian smearing of 0.01 eV extrapolated to zero, and a dipole correction. Spin is collinear, with a free moment. Each site and saddle is converged to 0.03 eV/Å on DFT's own forces, and each saddle's DFT curvature along its path is negative or nearly zero, unless a doubt says otherwise. Forces had an SCF tolerance of 1e-6 eV an atom, which is looser than the default. Each energy had the default, and the program's search for lower electronic states.", "rev-vdW-DF2": "Converged in the same way at its own lattice constant (+0.2%), with a cutoff of 420 eV. Its points began at r²SCAN+rVV10's, and it had no search of its own for other sites or paths.", "PBEsol": "Converged in the same way at its own lattice constant (-0.9%), with a cutoff of 420 eV. Its points began at r²SCAN+rVV10's, and it had no search of its own for other sites or paths.", "HSE06+D3(BJ)": "Single points on r²SCAN+rVV10's structures, at 420 eV, with the search for lower electronic states. D3 has its published weights, under which its coefficients can jump along a path, so the barriers are HSE06's without it. Only each route's highest saddle was repeated.", "search": "The learned potential PET-OMat-S v1.0.0, corrected to this case's 23 r²SCAN+rVV10 points, proposed the structures. From 7 unlike places it found 2 sites and traced 2 paths between sites. Exchange with the surface's atoms isn't covered. Every energy here is DFT's, but which sites a saddle joins, and the stability of each point in other directions, rest on that corrected potential.", "left_out": "The energies have no zero-point or thermal part, and no spin–orbit coupling. The cell is neutral, and the surface has no defects but those named."}, "known_errors": ["Against 87 measured barriers on flat faces, mostly of metals, r²SCAN+rVV10's median error is 26% (0.08 eV), more often too high than too low, which misses our mark of 20%. Between cases that share an adatom or a substrate and differ by over 0.1 eV, it has the right order in 169 of 186 pairs, with a mean error of 47% of the mean difference. The measurements have errors too, and those of different laboratories sometimes differ severalfold. Only 9 of them aren't on metals (Ge(001), Si(001), TiO2(110), graphene), and there the median error is 31% (0.09 eV), or 26% in PBEsol.", "Against 26 measured adsorption energies of metal atoms, nearly all on metals, r²SCAN+rVV10's median error is 26% (0.53 eV; always guessing the measured median gives 15%), and it binds too strongly in 21. That misses our mark of 10%.", "A harder search from other starts, begun on another potential, was made for 10 random cases of this sort. It changed 1 of 8 barriers by over 0.03 eV (+0.03 eV), and 1 more had a value in only one of the searches. Rearranged structures are only met by chance, and it met one over 0.1 eV below the usual search's lowest in none of those cases. In one its lowest site was 0.4 eV (15%) higher.", "In 5 random cases on sheets, a wider cell changed barriers by a mean of 0.01 eV (2% of their mean size) and at most 0.02 eV, and adsorption energies by a mean of 0.03 eV (1% of their mean size) and at most 0.08 eV. In 1 case the larger cell gave no barrier."], "meanings": "An adsorption energy is from the clean slab and the free atom, and is negative where the atom binds. A barrier for hopping is the highest saddle on the lowest route that was found from the adatom's lowest site to a copy of it, less that site's energy. A structure counts as rearranged, and not as a site, if an atom of the slab has left its place, or if the adatom lies over 2 Å below where it would touch the slab from above (by covalent radii).", "doubts": ["Some of these results are doubtful; see the notes after them."], "energies_eV": {"barrier for hopping, in the easiest direction": {"r²SCAN+rVV10": 0.311, "HSE06": 0.243}, "adsorption energy": {"r²SCAN+rVV10": -0.761, "HSE06+D3(BJ)": -0.642}}, "agreement_between_methods": ["The barrier for hopping spans 0.164 eV among these 4 methods, or 65% of their mean size.", "The adsorption energy spans 0.343 eV among these 4 methods, or 49% of their mean size.", "They agree on the sign of each energy that more than one of them gives."], "rates_per_second": {"about": "At 25, 100, 250 and 400 °C, for crossing one copy of that saddle from the site that its barrier counts from, by transition-state theory with no tunnelling or recrossing. Every method takes r²SCAN+rVV10's prefactors, which treat the adatom alone, on a held slab, as a quantum harmonic oscillator. The prefactors haven't been checked against measurements, and an error of 0.1 eV in a barrier changes a rate 49-fold at 25 °C and 5.6-fold at 400 °C.", "hopping, in the easiest direction": {"prefactor": "3.9e12, 3.9e12, 3.9e12, 3.9e12 (from vibrations of 3.4, 3.4 and 3.9 THz at the site, and 3.2 and 3.6 THz across the saddle)", "note": "The barrier is under 3 kT from 400 °C in rev-vdW-DF2. The motion is then no longer by separate hops, and the rate is only a scale.", "r²SCAN+rVV10": "2.2e7, 2.5e8, 3.9e9, 1.8e10", "rev-vdW-DF2": "1.3e10, 4.0e10, 1.5e11, 3.1e11", "PBEsol": "2.3e7, 2.5e8, 4.0e9, 1.9e10", "HSE06": "3.1e8, 2.0e9, 1.8e10, 5.9e10", "fastest_over_slowest": "5.9e2, 1.6e2, 38, 17"}}, "routes_in_r²SCAN+rVV10": {"barrier for hopping, in the easiest direction": "Routes of this height span the whole plane. On the corrected potential one of them has 2 moves, of 2.0 and 2.0 Å, and advances by (-1.7, 2.9) Å."}, "sites_and_saddles_in_r²SCAN+rVV10": {"lowest site": {"place": "the site above W", "nearest_neighbours_A": "3 Se at 2.64, 1 W at 3.27", "height_over_the_clean_slab's_outermost_atom_A": 1.69, "most_displaced_atom_of_the_slab": "Se, by 0.07 Å", "adatom's_Bader_charge_e": 0.69, "adatom's_Hirshfeld_moment_muB": 5.37, "cell's_moment_muB": 5.0, "highest_filled_and_lowest_empty_level_at_the_sampled_k_points_from_the_vacuum_eV": {"HSE06+D3(BJ)": [-3.75, -3.55]}, "atoms_around_the_adatom_A": "Mn 0.00 0.00 0.00; Se 1.75 1.01 -1.69; Se 0.00 -2.03 -1.69; Se -1.76 1.01 -1.69; W 0.00 0.00 -3.27; Se 3.42 -1.98 -1.68; Se 0.00 3.95 -1.68; Se -3.43 -1.98 -1.68"}, "saddle of the hop": {"energy_over_the_lowest_site_eV": 0.311, "place": "0.7 Å from a hexagon's centre", "nearest_neighbours_A": "1 Se at 2.63, 1 Se at 2.64", "height_over_the_clean_slab's_outermost_atom_A": 1.94, "most_displaced_atom_of_the_slab": "W, by 0.05 Å", "adatom's_Bader_charge_e": 0.69, "adatom's_Hirshfeld_moment_muB": 5.47, "cell's_moment_muB": 5.0, "highest_filled_and_lowest_empty_level_at_the_sampled_k_points_from_the_vacuum_eV": {"HSE06+D3(BJ)": [-3.71, -3.56]}, "adatom's_rough_share_of_the_motion_along_the_path": 0.96, "atoms_around_the_adatom_A": "Mn 0.00 0.00 0.00; Se -1.74 -0.22 -1.96; Se 1.75 -0.23 -1.96; Se 0.00 2.70 -1.92; Se 0.01 -3.19 -1.92; W 0.01 -1.23 -3.55"}, "other site 1": {"energy_over_the_lowest_site_eV": 0.226, "place": "a hexagon's centre", "nearest_neighbours_A": "3 Se at 2.69", "height_over_the_clean_slab's_outermost_atom_A": 1.8, "most_displaced_atom_of_the_slab": "W, by 0.04 Å", "adatom's_Bader_charge_e": 0.73, "adatom's_Hirshfeld_moment_muB": 5.43, "cell's_moment_muB": 5.0, "atoms_around_the_adatom_A": "Mn 0.00 0.00 0.00; Se 0.00 1.99 -1.80; Se -1.72 -1.00 -1.80; Se 1.73 -1.00 -1.80; W 1.71 0.99 -3.42; W 0.00 -1.98 -3.42; W -1.72 0.99 -3.42"}}, "clean_surface": {"band_edges_on_a_Γ_centred_3x3_mesh_from_the_vacuum_eV": {"r²SCAN+rVV10": [-5.46, -4.14], "HSE06+D3(BJ)": [-5.61, -3.97]}, "the_same_at_the_k_points_of_the_adatom's_runs,_which_can_miss_the_edges": {"r²SCAN+rVV10": [-5.46, -3.9], "HSE06+D3(BJ)": [-5.64, -3.7]}}, "free_atom": {"moment_muB": {"r²SCAN+rVV10": 5.0, "rev-vdW-DF2": 5.0, "PBEsol": 5.0, "HSE06+D3(BJ)": 5.0}}, "notes_on_the_results": {"doubts": ["In r²SCAN+rVV10 the lowest site, saddle of the hop and other site 1 have partly filled or nearly touching levels, so the energy and moment there may depend on the cell and the k-mesh, and no polaron was sought."]}, "run_times": ["r²SCAN+rVV10 scan of a sheet's lattice constant in the DFT code (3 atoms): 15 s on 8 vCPUs (AMD EPYC).", "r²SCAN+rVV10 relaxation of a clean slab (48 atoms): 186 s on 16 vCPUs (AMD EPYC).", "search for sites and paths on the learned potential PET-OMat-S v1.0.0 (49 atoms): 62 s on 8 vCPUs (AMD EPYC).", "r²SCAN+rVV10 single points that steer the search in the DFT code, 5 runs (49 atoms): 21 to 42 s each on one H100.", "search for sites and paths on the learned potential PET-OMat-S v1.0.0, corrected to the DFT points so far, 3 runs (49 atoms): 62 to 157 s each on 8 vCPUs (AMD EPYC, Intel Xeon).", "r²SCAN+rVV10 points that settle a minimum, and its search for lower states, in the DFT code, 2 runs (49 atoms): 40 to 50 s each on one H100.", "r²SCAN+rVV10 points that settle a saddle, and its search for lower states, in the DFT code (49 atoms): 95 s on one H100.", "r²SCAN+rVV10 single point of a clean slab, with the search for lower states, in the DFT code (48 atoms): 207 s on 16 vCPUs (AMD EPYC).", "r²SCAN+rVV10 states of a free atom in the DFT code (1 atoms): 39 s on 8 vCPUs (AMD EPYC).", "r²SCAN+rVV10 single point of a clean slab, for its band edges, in the DFT code (48 atoms): 9 s on one H200.", "r²SCAN+rVV10 single points for the adatom's vibrations in the DFT code, 2 runs (49 atoms): 25 to 30 s each on one H100.", "rev-vdW-DF2 scan of a sheet's lattice constant in the DFT code (3 atoms): 22 s on 8 vCPUs (AMD EPYC).", "rev-vdW-DF2 relaxation of a clean slab, 2 runs (48 atoms): 13 to 69 s each on 16 vCPUs (AMD EPYC).", "rev-vdW-DF2 single point of a clean slab, with the search for lower states, in the DFT code (48 atoms): 51 s on 16 vCPUs (AMD EPYC).", "rev-vdW-DF2 states of a free atom in the DFT code (1 atoms): 22 s on 8 vCPUs (AMD EPYC).", "rev-vdW-DF2 points that settle a minimum, and its search for lower states, in the DFT code, 2 runs (49 atoms): 32 to 37 s each on one H100.", "rev-vdW-DF2 points that settle a saddle, and its search for lower states, in the DFT code (49 atoms): 52 s on one H100.", "PBEsol scan of a sheet's lattice constant in the DFT code (3 atoms): 18 s on 8 vCPUs (AMD EPYC).", "PBEsol relaxation of a clean slab, 2 runs (48 atoms): 8 to 54 s each on 16 vCPUs (AMD EPYC).", "PBEsol single point of a clean slab, with the search for lower states, in the DFT code (48 atoms): 47 s on 16 vCPUs (AMD EPYC).", "PBEsol states of a free atom in the DFT code (1 atoms): 10 s on 8 vCPUs (AMD EPYC).", "PBEsol points that settle a minimum, and its search for lower states, in the DFT code, 2 runs (49 atoms): 26 to 49 s each on one H100.", "PBEsol points that settle a saddle, and its search for lower states, in the DFT code (49 atoms): 36 s on one H100.", "HSE06+D3(BJ) single point of a clean slab, with the search for lower states, in the DFT code (48 atoms): 40 s on one H200.", "HSE06+D3(BJ) states of a free atom in the DFT code (1 atoms): 39 s on 8 vCPUs (Intel Xeon).", "HSE06+D3(BJ) single point of a clean slab, for its band edges, in the DFT code (48 atoms): 11 s on one H200.", "HSE06+D3(BJ) single points, with the search for lower states, in the DFT code (49 atoms): 117 s on one H100."]}